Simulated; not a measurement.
{"formula": "Sn2MoO6", "space_group": "P4_2/mnm", "property": "magnetic ground state among collinear orders", "method": {"name": "r²SCAN+U (U = 2.7 eV on Mo)", "program": "dft", "known_error": "On oxides and halides with a U in our tests, it told rightly whether a magnet has a net moment or is an antiferromagnet in 158 of 184, missed measured ordered moments by 0.3 μB on average, and gave an order to 10 of 11 that really have none."}, "notes": ["The moments are spins alone, and a site's is that within a sphere whose radius is about 0.4 of its atom's shortest bond. That holds only a third to three quarters of a 4d or 5d ion's spin.", "The values with spin–orbit coupling rest on a further run, with no atom moved and the spins started along c. All the others leave it out.", "The gap in r²SCAN+U may be too narrow, but a U on Mo or W can also open a gap in a crystal that is really a metal."], "caution": "Some of these results are doubtful; see the notes after them.", "values": {"magnetic_order": "antiferromagnetic", "kind_of_order_is_decided_in_this_method": true, "net_moment_μB_per_formula_unit": 0.0, "site_moments_μB": {"Mo": [1.13, -1.13]}, "with_spin_orbit": {"sizes_of_spin_moments_μB": {"Mo": 1.13}}, "without_it_on_the_same_k_points": {"sizes_of_spin_moments_μB": {"Mo": 1.13}}, "list_of_orders": [{"order": "the ground state's order (spins opposed in half of the Mo–Mo pairs at 4.73 Å and half at 5.86 Å)", "energy_meV_per_magnetic_atom": -6.0}, {"order": "spins opposed in none of the Mo–Mo pairs at 4.73 Å and all at 5.86 Å", "energy_meV_per_magnetic_atom": -4.0}, {"order": "spins opposed in all of the Mo–Mo pairs at 4.73 Å and half at 5.86 Å", "energy_meV_per_magnetic_atom": -3.9}, {"order": "spins opposed in none of the Mo–Mo pairs at 4.73 Å and half at 5.86 Å", "energy_meV_per_magnetic_atom": -2.2}, {"order": "parallel spins", "energy_meV_per_magnetic_atom": 0}]}, "structure": {"cell": {"a": 4.725, "c": 9.626}, "sites": [["Sn", "4e", 0, 0, 0.3329], ["Mo", "2a", 0, 0, 0], ["O", "4f", 0.3011, 0.3011, 0], ["O", "8j", 0.3061, 0.3061, 0.3344]], "relaxed_in": "r²SCAN+U (U = 2.7 eV on Mo)", "starting_structure": "a calculated one from the Alexandria database"}, "ground_state": {"method": "r²SCAN+U", "program": "dft", "energy_above_hull_meV_per_atom": 17}, "notes_on_the_results": {"notes": ["By their coarse meshes of k-points, the list's energies can be several meV off.", "Spins are opposed in half of the Mo–Mo pairs at 4.73 Å and in half at 5.86 Å. The spins form (100) layers 2.4 Å apart, two up and two down.", "This is the lowest state found from six collinear starts. The list's distances and energies, per Mo, are from rougher runs with fewer k-points, on the structure relaxed from parallel spins. With the full k-points, and relaxed only where that promised a gain, this state lies 6.0 meV per Mo below parallel spins. The list leaves out the state without moments, which lies at +837.", "The electrons with a U may settle in several states, and this is the lowest that a search found in this cell."]}}